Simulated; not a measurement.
{"formula": "SrIr2Zn2B", "space_group": "P4/mmm", "property": "relaxed structure and formation energy", "method": {"name": "r²SCAN", "program": "our DFT code", "known_error": "On alloys and other crystals with few anions or none in our tests, it missed measured formation enthalpies by 0.05 eV per atom and volumes by 1.5% on average. Its competing phases and elements may have used any of our builds. Put on one zero, their energies agreed within 0.13 meV per atom in nine of ten, but about one magnetic run in fifty ended in another state."}, "notes": ["A learned potential took the relaxation's first steps, and DFT finished it. No distortion of lower symmetry was looked for, except any that an order of spins or orbitals brings, so the crystal may be unstable against one.", "The values with spin–orbit coupling rest on a further run, with no atom moved. All the others leave it out. In our tests on six compounds, our DFT code and VASP differed by 0.01 eV per atom on average in the coupling's effect on the formation energy.", "The hull is built from a list of measured and predicted phases of these elements, in the same method. Most of those were relaxed by a learned potential and then loosely by DFT, which in a few left the potential's cell as it was.", "In our tests the cohesive energies of 22 transition metals missed by 0.4 eV per atom on average, and a compound carries its elements' errors in proportion.", "The states at the Fermi level are averaged over about 0.1 eV.", "Our list of phases has no other structure of this formula, so none was compared."], "structure": {"cell": {"a": 4.147, "c": 5.783}, "sites": [["Sr", "1a", 0, 0, 0], ["Ir", "2e", 0, 0.5, 0.5], ["Zn", "2h", 0.5, 0.5, 0.2235], ["B", "1b", 0, 0, 0.5]], "relaxed_in": "r²SCAN", "before_relaxation": {"source": "a calculated one from the Alexandria database", "space_group": "P4/mmm", "cell": {"a": 4.18, "c": 5.849}, "sites": [["Sr", "1a", 0, 0, 0], ["Ir", "2e", 0, 0.5, 0.5], ["Zn", "2h", 0.5, 0.5, 0.2231], ["B", "1b", 0, 0, 0.5]]}}, "values": {"formation_energy_eV_per_atom": -0.506, "energy_above_hull_meV_per_atom": 10, "cohesive_energy_eV_per_atom": 4.7, "band_gap_eV": 0.0, "states_at_fermi_level_per_eV_per_atom": 0.37, "unenhanced_sommerfeld_coefficient_mJ_per_K2_per_mol_of_atoms": 0.87, "density_g_per_cm3": 10.24, "volume_Å3_per_atom": 16.58, "magnetic_order": "none", "formation_energy_with_spin_orbit_eV_per_atom": -0.49, "band_gap_with_spin_orbit_eV": 0.0, "states_at_fermi_level_with_spin_orbit_per_eV_per_atom": 0.37, "dimensions_of_bonding": 3, "is_polar": false, "nearest_neighbours_Å": {"Ir–B": 2.07, "Zn–Zn": 2.59, "Sr–B": 2.89}, "neighbours": {"Sr": "2 B at 2.89 Å (180° apart), 8 Zn at 3.20 Å and 8 Ir at 3.56 Å", "Ir": "2 B at 2.07 Å (180° apart), 4 Zn at 2.62 Å, 4 Ir at 2.93 Å and 4 Sr at 3.56 Å", "Zn": "1 Zn at 2.59 Å, 4 Ir at 2.62 Å and 4 Sr at 3.20 Å [1 more Zn at 3.20 Å]", "B": "4 Ir at 2.07 Å and 2 Sr at 2.89 Å [BIr₄Sr₂ octahedron]"}, "lowest_mixture_of_other_formulas": [{"formula": "SrIr2B2", "space_group": "Fddd", "share_of_atoms": 0.417, "formation_energy_eV_per_atom": -0.728, "structure_is_from": "the Materials Project"}, {"formula": "SrIr2Zn3", "space_group": "P6/mmm", "share_of_atoms": 0.278, "formation_energy_eV_per_atom": -0.383, "structure_is_by_analogy": true}, {"formula": "SrIrZn3", "space_group": "P4/nmm", "share_of_atoms": 0.185, "formation_energy_eV_per_atom": -0.379, "structure_is_from": "OQMD"}, {"formula": "Ir4Zn9", "space_group": "I4/mmm", "share_of_atoms": 0.12, "formation_energy_eV_per_atom": -0.305, "structure_is_from": "our own calculations"}], "energy_above_that_mixture_meV_per_atom": 10}, "notes_on_the_results": {"notes": ["The formation energy is relative to fcc Sr (ferromagnetic in r²SCAN, unlike the real metal; the moments lower that metal by about 8 meV per Sr atom), fcc Ir, hcp Zn and α-rhombohedral B.", "No lower state came from starting with parallel spins."]}, "run_times": {"relaxation_and_ground_state": ["The learned potential PET-MAD, first guess at the structure, which DFT may not use (6 atoms): 13 s on 4 vCPUs (AMD EPYC).", "Our DFT code, r²SCAN single point, 5 runs (6 atoms): from 6 s (300 k-points, light settings) to 11 s (864 k-points) on 4 vCPUs (AMD EPYC), summing to 43 s.", "Our DFT code, r²SCAN relaxation (6 atoms, 392 k-points, 6 steps): 13 s on 4 vCPUs (AMD EPYC).", "Our DFT code, r²SCAN single point with band energies (6 atoms, 490 k-points, bands at 207 k-points): 12 s on 4 vCPUs (AMD EPYC).", "Our DFT code, r²SCAN single point with density of states (6 atoms, 245 k-points, 1,960-point k-mesh for the density of states): 9 s on 4 vCPUs (AMD EPYC).", "Our DFT code, r²SCAN+SOC single point with density of states (6 atoms, 245 k-points, 1,960-point k-mesh for the density of states): 13 s on 16 vCPUs (AMD EPYC).", "Together these used 9.5 vCPU-minutes."]}}